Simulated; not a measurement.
{"series": "The ions of TiMeX, in the gas", "what_changes": "the ligand X", "about": "These values are gathered from the members' own records, and the series may have further members that aren't given here. A pair of members is compared in the methods that have both. The methods disagree on it if two put it in opposite orders, each by more than any stated margin, and it's otherwise too close to tell if one is within that margin. Signs are counted likewise. A percentage is null where the mean size is within the margin. Agreement between methods doesn't show that they're right.", "quantities": [{"quantity": "the vertical ionisation energy, in eV", "methods_and_checks": ["Single points in PySCF, in a triple-zeta basis with diffuse functions (quadruple zeta for CCSD(T)), on ωB97X-D3(BJ) structures, with a shared spin–orbit shift and, unless the value is vertical, zero-point energy. A member may never have been made. The check that follows covers only the members that are marked as within it. On 24 measured vertical ionisation energies of transition metals' compounds (d⁰ and d¹⁰ halides and oxides, metallocenes and two carbonyls), ωB97M-V is off by a mean of 0.22 eV (2.3%), which passes the limit of 5% that was set beforehand, as do its trends."], "members": [{"member": "TiCpMe (X = Cp)", "ωB97M-V": 6.32, "PBE0-D3(BJ)": 6.27, "r²SCAN-D4": 6.23, "B2GP-PLYP-D3(BJ)": 6.29, "CCSD(T)": 6.39}, {"member": "TiMe2 (X = Me)", "ωB97M-V": 6.82, "PBE0-D3(BJ)": 6.84, "r²SCAN-D4": 6.86, "B2GP-PLYP-D3(BJ)": 6.86, "CCSD(T)": 6.88}, {"member": "TiMeF (X = F)", "ωB97M-V": 7.39, "PBE0-D3(BJ)": 7.43, "r²SCAN-D4": 7.41, "B2GP-PLYP-D3(BJ)": 7.44, "CCSD(T)": 7.45}, {"member": "TiMeCl (X = Cl)", "ωB97M-V": 7.6, "PBE0-D3(BJ)": 7.58, "r²SCAN-D4": 7.53, "B2GP-PLYP-D3(BJ)": 7.63, "CCSD(T)": 7.64}], "agreement": {"margin": 0.05, "all methods": {"on_each_member's_sign": {"agree": 4, "disagree": 0}, "on_each_pair's_order": {"agree": 6, "disagree": 0}}, "PBE0-D3(BJ) against ωB97M-V": {"on_each_member's_sign": {"agree": 4, "disagree": 0}, "on_each_pair's_order": {"agree": 6, "disagree": 0}, "mean_difference": -0.0025, "mean_absolute_difference_as_percent_of_the_mean_size": 0.5, "mean_absolute_difference_in_changes_between_members_as_percent_of_their_mean_size": 7.0}, "r²SCAN-D4 against ωB97M-V": {"on_each_member's_sign": {"agree": 4, "disagree": 0}, "on_each_pair's_order": {"agree": 6, "disagree": 0}, "mean_difference": -0.025, "mean_absolute_difference_as_percent_of_the_mean_size": 0.8, "mean_absolute_difference_in_changes_between_members_as_percent_of_their_mean_size": 10.9}, "B2GP-PLYP-D3(BJ) against ωB97M-V": {"on_each_member's_sign": {"agree": 4, "disagree": 0}, "on_each_pair's_order": {"agree": 6, "disagree": 0}, "mean_difference": 0.0225, "mean_absolute_difference_as_percent_of_the_mean_size": 0.5, "mean_absolute_difference_in_changes_between_members_as_percent_of_their_mean_size": 5.7}, "CCSD(T) against ωB97M-V": {"on_each_member's_sign": {"agree": 4, "disagree": 0}, "on_each_pair's_order": {"agree": 6, "disagree": 0}, "mean_difference": 0.0575, "mean_absolute_difference_as_percent_of_the_mean_size": 0.8, "mean_absolute_difference_in_changes_between_members_as_percent_of_their_mean_size": 2.0}}}, {"quantity": "the adiabatic ionisation energy, in eV", "methods_and_checks": ["Single points in PySCF, in a triple-zeta basis with diffuse functions (quadruple zeta for CCSD(T)), on ωB97X-D3(BJ) structures, with a shared spin–orbit shift and, unless the value is vertical, zero-point energy. A member may never have been made. Each ion has the lowest form that any start reached. Other isomers weren't searched for, and may lie lower. The check that follows covers only the members that are marked as within it. On 23 measured adiabatic ionisation energies of transition metals' compounds (small oxides, carbonyls, Cp compounds and three monofluorides), ωB97M-V is off by a mean of 0.22 eV (2.9%), which passes the limit of 5% that was set beforehand, as do its trends."], "members": [{"member": "TiCpMe (X = Cp)", "ωB97M-V": 6.21, "PBE0-D3(BJ)": 6.15, "r²SCAN-D4": 6.11, "B2GP-PLYP-D3(BJ)": 6.2, "CCSD(T)": 6.27}, {"member": "TiMe2 (X = Me)", "ωB97M-V": 6.66, "PBE0-D3(BJ)": 6.68, "r²SCAN-D4": 6.7, "B2GP-PLYP-D3(BJ)": 6.7, "CCSD(T)": 6.72}, {"member": "TiMeF (X = F)", "ωB97M-V": 7.19, "PBE0-D3(BJ)": 7.21, "r²SCAN-D4": 7.21, "B2GP-PLYP-D3(BJ)": 7.24, "CCSD(T)": 7.25}, {"member": "TiMeCl (X = Cl)", "ωB97M-V": 7.36, "PBE0-D3(BJ)": 7.32, "r²SCAN-D4": 7.26, "B2GP-PLYP-D3(BJ)": 7.36, "CCSD(T)": 7.35}], "agreement": {"margin": 0.05, "all methods": {"on_each_member's_sign": {"agree": 4, "disagree": 0}, "on_each_pair's_order": {"agree": 5, "disagree": 0, "too_close_to_tell": 1}}, "PBE0-D3(BJ) against ωB97M-V": {"on_each_member's_sign": {"agree": 4, "disagree": 0}, "on_each_pair's_order": {"agree": 6, "disagree": 0}, "mean_difference": -0.015, "mean_absolute_difference_as_percent_of_the_mean_size": 0.5, "mean_absolute_difference_in_changes_between_members_as_percent_of_their_mean_size": 7.5}, "r²SCAN-D4 against ωB97M-V": {"on_each_member's_sign": {"agree": 4, "disagree": 0}, "on_each_pair's_order": {"agree": 5, "disagree": 0, "too_close_to_tell": 1}, "mean_difference": -0.035, "mean_absolute_difference_as_percent_of_the_mean_size": 0.9, "mean_absolute_difference_in_changes_between_members_as_percent_of_their_mean_size": 13.6}, "B2GP-PLYP-D3(BJ) against ωB97M-V": {"on_each_member's_sign": {"agree": 4, "disagree": 0}, "on_each_pair's_order": {"agree": 6, "disagree": 0}, "mean_difference": 0.02, "mean_absolute_difference_as_percent_of_the_mean_size": 0.4, "mean_absolute_difference_in_changes_between_members_as_percent_of_their_mean_size": 5.5}, "CCSD(T) against ωB97M-V": {"on_each_member's_sign": {"agree": 4, "disagree": 0}, "on_each_pair's_order": {"agree": 6, "disagree": 0}, "mean_difference": 0.0425, "mean_absolute_difference_as_percent_of_the_mean_size": 0.7, "mean_absolute_difference_in_changes_between_members_as_percent_of_their_mean_size": 5.3}}}, {"quantity": "the adiabatic electron affinity, in eV", "methods_and_checks": ["Single points in PySCF, in a triple-zeta basis with diffuse functions (quadruple zeta for CCSD(T)), on ωB97X-D3(BJ) structures, with a shared spin–orbit shift and, unless the value is vertical, zero-point energy. A member may never have been made. Each ion has the lowest form that any start reached. Other isomers weren't searched for, and may lie lower. The check that follows covers only the members that are marked as within it. On 36 measured adiabatic electron affinities of transition metals' compounds (mostly oxides and carbonyls, with only two halides), ωB97M-V is off by a mean of 0.20 eV (9.8%), which passes the limit of 12% that was set beforehand, as do its trends."], "members": [{"member": "TiCpMe (X = Cp)", "note": "TiCpMe⁻ holds its electron so weakly that more diffuse functions might bind it markedly more. The doublet of TiCpMe⁻ lies too close to its quartet to be sure of its spin.", "ωB97M-V": 0.14, "PBE0-D3(BJ)": 0.33, "r²SCAN-D4": 0.46, "B2GP-PLYP-D3(BJ)": 0.21, "CCSD(T)": 0.25}, {"member": "TiMe2 (X = Me)", "note": "In ωB97M-V, TiMe2⁻ is a mixture of spins (⟨S²⟩ is 1.05, against 0.75 for a pure doublet), and no energy is corrected for that.", "ωB97M-V": 0.52, "PBE0-D3(BJ)": 0.46, "r²SCAN-D4": 0.45, "B2GP-PLYP-D3(BJ)": 0.41, "CCSD(T)": 0.64}, {"member": "TiMeF (X = F)", "note": "In the reference determinant of CCSD(T), TiMeF⁻ is a mixture of spins (⟨S²⟩ is 1.22, against 0.75 for a pure doublet), which makes CCSD(T) and B2GP-PLYP-D3(BJ) less sure.", "ωB97M-V": 0.73, "PBE0-D3(BJ)": 0.63, "r²SCAN-D4": 0.62, "B2GP-PLYP-D3(BJ)": 0.58, "CCSD(T)": 0.82}, {"member": "TiMeCl (X = Cl)", "note": "The methods disagree on the spin of TiMeCl⁻: the quartet is lower in PBE0-D3(BJ) and r²SCAN-D4, by up to 0.11 eV. The relaxed TiMeCl⁻ is taken as the doublet in every method. In the reference determinant of CCSD(T), TiMeCl⁻ is a mixture of spins (⟨S²⟩ is 1.09, against 0.75 for a pure doublet), which makes CCSD(T) and B2GP-PLYP-D3(BJ) less sure.", "ωB97M-V": 0.97, "PBE0-D3(BJ)": 0.78, "r²SCAN-D4": 0.77, "B2GP-PLYP-D3(BJ)": 0.75, "CCSD(T)": 1.01}], "agreement": {"margin": 0.05, "all methods": {"on_each_member's_sign": {"agree": 4, "disagree": 0}, "on_each_pair's_order": {"agree": 5, "disagree": 0, "too_close_to_tell": 1}}, "PBE0-D3(BJ) against ωB97M-V": {"on_each_member's_sign": {"agree": 4, "disagree": 0}, "on_each_pair's_order": {"agree": 6, "disagree": 0}, "mean_difference": -0.04, "mean_absolute_difference_as_percent_of_the_mean_size": 22.9, "mean_absolute_difference_in_changes_between_members_as_percent_of_their_mean_size": 43.7}, "r²SCAN-D4 against ωB97M-V": {"on_each_member's_sign": {"agree": 4, "disagree": 0}, "on_each_pair's_order": {"agree": 5, "disagree": 0, "too_close_to_tell": 1}, "mean_difference": -0.015, "mean_absolute_difference_as_percent_of_the_mean_size": 29.7, "mean_absolute_difference_in_changes_between_members_as_percent_of_their_mean_size": 59.3}, "B2GP-PLYP-D3(BJ) against ωB97M-V": {"on_each_member's_sign": {"agree": 4, "disagree": 0}, "on_each_pair's_order": {"agree": 6, "disagree": 0}, "mean_difference": -0.103, "mean_absolute_difference_as_percent_of_the_mean_size": 23.3, "mean_absolute_difference_in_changes_between_members_as_percent_of_their_mean_size": 33.7}, "CCSD(T) against ωB97M-V": {"on_each_member's_sign": {"agree": 4, "disagree": 0}, "on_each_pair's_order": {"agree": 6, "disagree": 0}, "mean_difference": 0.09, "mean_absolute_difference_as_percent_of_the_mean_size": 15.3, "mean_absolute_difference_in_changes_between_members_as_percent_of_their_mean_size": 9.6}}}, {"quantity": "the peak of the total cross section for ionisation by electrons, in Å²", "methods_and_checks": ["The binary-encounter-Bethe (BEB) model, on PySCF's Hartree–Fock orbitals with its threshold moved to DFT's ionisation energy, or on G₀W₀'s levels from ωB97X-D3(BJ). Both have core potentials beyond Ne. On 1 measured peak cross section of a transition metal's compound, BEB on Hartree–Fock's levels is off by 0.30 Å² (2.0%), but that is too few to judge."], "members": [{"member": "TiCpMe (X = Cp)", "BEB on Hartree–Fock's levels": 18.0, "BEB on G₀W₀'s levels": 20.2}, {"member": "TiMe2 (X = Me)", "BEB on Hartree–Fock's levels": 10.8, "BEB on G₀W₀'s levels": 12.1}, {"member": "TiMeF (X = F)", "BEB on Hartree–Fock's levels": 7.77, "BEB on G₀W₀'s levels": 8.93}, {"member": "TiMeCl (X = Cl)", "BEB on Hartree–Fock's levels": 10.3, "BEB on G₀W₀'s levels": 11.5}], "agreement": {"BEB on G₀W₀'s levels against BEB on Hartree–Fock's levels": {"on_each_member's_sign": {"agree": 4, "disagree": 0}, "on_each_pair's_order": {"agree": 6, "disagree": 0}, "mean_difference": 1.46, "mean_absolute_difference_as_percent_of_the_mean_size": 12.5, "mean_absolute_difference_in_changes_between_members_as_percent_of_their_mean_size": 10.3}}}, {"quantity": "the mean static electronic polarisability, in Å³", "methods_and_checks": ["ωB97M-V without its VV10 term, in PySCF, with all electrons in x2c-TZVPPall and diffuse functions. The polarisability is the electronic part alone, from the dipole in small static fields. The check that follows covers only the members that are marked as within it. On 16 measured polarisabilities (of hydrides, halides, three metallocenes and OsO4), ωB97M-V is off by a mean of 0.31 Å³ (3.6%), which passes the limit of 6% that was set beforehand, as do its trends."], "members": [{"member": "TiCpMe (X = Cp)", "ωB97M-V": 15.7}, {"member": "TiMe2 (X = Me)", "ωB97M-V": 12.8}, {"member": "TiMeF (X = F)", "ωB97M-V": 10.2}, {"member": "TiMeCl (X = Cl)", "ωB97M-V": 11.3}]}]}